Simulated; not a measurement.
{"formula": "K3FeO4", "space_group": "Pnma", "property": "refractive index and optical absorption", "method": {"name": "r²SCAN+U by independent particles, moved to HSE06's gap, without excitons, local fields, phonons or spin–orbit coupling", "program": "dft", "known_error": "We have no test on magnets, and in our tests on 54 other crystals with direct gaps over 1.2 eV, it missed the refractive index measured below the gap by 3% on average."}, "notes": ["The onsets share the error of HSE06's gap. In our tests on 44 magnetic insulators of 3d metals, HSE06 missed the measured gap, mostly an edge of absorption, by 0.7 eV on average, and was usually too wide.", "The remaining notes are on the crystal's structure and ground state.", "In our tests on oxides, the gap in r²SCAN with a U missed measured ones by 0.5 eV on average, and was about as often too wide as too narrow.", "r²SCAN+U can choose the wrong magnetic order, or give one to a crystal that really has none."], "caution": "Some of these results are doubtful; see the notes after them.", "structure": {"cell": {"a": 7.643, "b": 9.036, "c": 7.786}, "sites": [["K", "4c", 0.1703, 0.25, 0.0571], ["K", "8d", 0.0355, 0.5354, 0.2807], ["Fe", "4c", 0.2269, 0.25, 0.5079], ["O", "4c", 0.0216, 0.25, 0.4233], ["O", "4c", 0.214, 0.25, 0.7255], ["O", "8d", 0.185, 0.5786, 0.9581]], "relaxed_in": "r²SCAN+U (U = 2.5 eV on Fe)", "starting_structure": "a measured one from the Crystallography Open Database"}, "values": {"refractive_index_at_long_wavelengths": 1.86, "electronic_permittivity": 3.45, "refractive_index_at_589_nm": 2.1, "refractive_index_at_589_nm_by_polarisation": {"along a": 1.89, "along b": 2.44, "along c": 1.93}, "birefringence_at_long_wavelengths": 0.183, "birefringence_at_589_nm": 0.545, "abbe_number": null, "onset_of_direct_absorption_at_1_per_μm_eV": 2.11, "onset_above_band_gap_eV": 0.06, "onset_of_direct_absorption_at_10_per_μm_eV": 3.17, "direct_absorption_at_589_nm_per_μm": 0.91, "efficiency_of_an_ideal_solar_cell_0.5_μm_thick_by_direct_absorption_percent": 18.1}, "ground_state": {"method": "r²SCAN+U", "program": "dft", "energy_above_hull_meV_per_atom": 3, "magnetic_order": "ferromagnetic", "kind_of_order_is_decided_in_this_method": false}, "notes_on_the_results": {"notes": ["Every transition is moved up by 1.35 eV, which makes the least direct gap 2.05 eV, as in HSE06. That is also its band gap.", "The transition across r²SCAN+U's least direct gap, at Γ, is forbidden or nearly so: its Kane energy 2|p|²/m is under 0.01 eV. The first transition at that point whose mean Kane energy is 1 eV or more lies 2.81 eV higher.", "Some polarisation reaches 1 per μm at 2.08 eV, and at 2.25 eV all of them do, a spread of 0.17 eV. By axis, it is first reached at 2.25 eV along a, 2.08 eV along b and 2.24 eV along c.", "Up to 9 eV, the mean ε₂, smoothed by 0.1 eV, has 11 peaks, of which the lowest in energy and the most prominent are 0.85 at 2.3 eV, 3.9 at 5.0 eV, 3.3 at 6.2 eV and 4.2 at 8.2 eV.", "Light of 589 nm lies above the direct gap, so the index there is the real part of a complex one, which we haven't tested and which can change fast with the wavelength. The mean index doesn't rise from 656 nm to 486, where it is 1.98 and 1.94, so it has no Abbe number.", "Sunlight (AM1.5G) offers 13.6 mA/cm² above the band gap of 2.05 eV, of which a film 500 nm thick on a mirror, with no reflection at its front, absorbs 11.3. With only the radiative loss of a perfect absorber with that gap, a film's efficiency would be 18.1%. That is as uncertain as the absorption near the edge.", "The shift exceeds the gap that it corrects, so the strength of the absorption near the edge is uncertain. Where that absorption is strong, the index is uncertain too, even at long wavelengths. In a magnet one shift for all transitions is crude, and those within an ion's own shell, which colour many such crystals, are missing.", "The remaining notes are on the crystal's structure and ground state.", "The magnetic order is undecided, since the lowest states are too close to rank with confidence.", "The gap depends on the order: in r²SCAN+U and on the same k-points, another state, with opposed spins and no net moment, has a gap that is 0.13 eV wider."]}, "run_times": {"this_property": ["HSE06 single point with band energies (32 atoms, 3×3×3 k-mesh, bands at 7 k-points, spin-polarised): 56 s on 32 vCPUs (AMD EPYC).", "r²SCAN+U single point with independent-particle optics (32 atoms, 96 k-points, 48-point k-mesh for the optics, 269 bands, k·p interpolation between the k-points, spin-polarised): 2.8 min on 16 vCPUs (Intel Xeon).", "r²SCAN+U single point with independent-particle optics (32 atoms, 96 k-points, 1 k-point for the optics, 63 empty bands, spin-polarised): 97 s on 16 vCPUs (AMD EPYC).", "Together these used 1.7 vCPU-hours."]}}